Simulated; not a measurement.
{"formula": "Ca3Au", "space_group": "Pnma", "property": "orbital make-up of the electronic states", "method": {"name": "r²SCAN, with Löwdin's projections of the states", "program": "our DFT code", "known_error": "In our tests on 61 crystals, our DFT code and VASP agreed within 0.05 eV on a centre and 1 point on a share nine times in ten, but another choice of orbitals often changes a share by 10 to 60% of itself, and typically moves a centre by 0.1 eV, or by 0.3 for an early metal's d and 0.7 for a metal's p."}, "notes": ["Our DFT code projects the states on free atoms' orbitals, made orthogonal by Löwdin's method, and our own script averages over energy, so counts and shares are approximate.", "A shell's centre is the mean energy of the middle 80% of its filled states, over all its element's atoms, and its marks are the means around their 10% and 90% points. Its count includes its share of the bonds, so a formally empty shell has one too.", "Energies are from the Fermi level, and states are counted down to −12 eV. A shell may have gaps between its marks, so its centre is a mean and needn't be a level. Weight in a distant band can pull a mark far out, and the centre too.", "Densities of states are of both spins, and are converged to about 5%, except beside narrow peaks and in dips. Those at the Fermi level are averaged over about 0.1 eV, so beside a steep edge they take in its tail.", "The empty d shell of Ca is projected on for the shares, and not for the counts.", "The d shell of Ca is wide enough to take in part of the neighbours' states, so its weight at the Fermi level can be too high.", "These states are calculated without spin–orbit coupling, which would split Au 5d."], "caution": "Some of these results are doubtful; see the notes after them.", "values": {"filled_shells": {"Au 5d": {"electrons_per_atom": 9.9, "centre_eV": -4.87, "lower_mark_eV": -5.0, "upper_mark_eV": -4.7}}, "states_at_the_fermi_level_per_eV_per_atom": 0.87, "mean_states_per_eV_per_atom_in_ranges_from_the_fermi_level": {"−1.5 to 0 eV": 0.5, "−0.3 to 0 eV": 0.7, "0 to 0.3 eV": 0.91, "0 to 1.5 eV": 1.06}, "shares_at_the_fermi_level_percent": {"Ca 3d": 56, "Au 5d": 1, "the rest": 43}, "states_at_the_fermi_level_per_eV_per_atom_of_its_element": {"Ca 3d": 0.65, "Au 5d": 0.037}}, "structure": {"cell": {"a": 7.765, "b": 9.936, "c": 6.831}, "sites": [["Ca", "4c", 0.0367, 0.25, 0.1449], ["Ca", "8d", 0.1732, 0.0654, 0.6655], ["Au", "4c", 0.3774, 0.25, 0.9523]], "relaxed_in": "r²SCAN", "starting_structure": "a measured one from the Crystallography Open Database"}, "ground_state": {"method": "r²SCAN", "program": "our DFT code", "energy_above_hull_meV_per_atom": 1, "magnetic_order": "none"}, "notes_on_the_results": {"notes": ["Within 1.5 eV of the Fermi level the density of states, per eV and atom and averaged over about 0.1 eV, is highest (1.30) at +0.60 eV. Within 1.5 eV of the Fermi level it is lowest (0.34) at −0.90 eV.", "The rest of the states lies in shells that aren't named, such as most elements' outer s, or in no orbital, as between the atoms. At the Fermi level it is so large that the named shells are a poor description. Most metals' empty p shells aren't projected on, so their neighbours' counts and shares take in part of that weight."]}, "run_times": {"this_property": ["Our DFT code, r²SCAN single point with density of states, 2 runs (16 atoms, 100 k-points, 630-point k-mesh for the density of states): 43 to 46 s each on 16 vCPUs (AMD EPYC).", "Of these, the runs added for the analysis of the shells (methods run: r²SCAN) used 11 vCPU-minutes.", "Of these, the runs added for the analysis of the Fermi level (methods run: r²SCAN) used 12 vCPU-minutes.", "A calculation may also rest on runs that weren't added for it."]}}